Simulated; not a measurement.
{"formula": "HfVGe", "space_group": "P4/nmm", "property": "phonon-limited electrical resistivity", "method": {"name": "An attempt at harmonic phonons and their coupling to each spin's electrons by linear response in PBEsol, without spin–orbit coupling", "program": "dft", "known_error": "It leaves out magnons and disorder of the spins, and in our tests it gave 0.24 to 0.79 times the measured resistivities of seven magnets that are ordered at 300 K, and Fe's current a polarisation of 21%, against 77% measured in a film (arXiv:2412.20531)."}, "notes": ["It's in PBEsol since the DFT code's linear response in r²SCAN doesn't take magnets."], "caution": "The crystal's structure or ground state is in some doubt; see the notes after the results.", "values": {"resistivity_300K_microohm_cm": null}, "structure": {"origin_choice": 2, "cell": {"a": 3.691, "c": 7.26}, "sites": [["Hf", "2c", 0.25, 0.25, 0.3622], ["V", "2a", 0.75, 0.25, 0], ["Ge", "2c", 0.25, 0.25, 0.7496]], "relaxed_in": "r²SCAN", "starting_structure": "a calculated one from the Open Quantum Materials Database"}, "ground_state": {"method": "r²SCAN", "program": "dft", "energy_above_hull_meV_per_atom": 0, "magnetic_order": "antiferromagnetic", "kind_of_order_is_decided_in_this_method": false}, "notes_on_the_results": {"notes": ["No value is given. PBEsol loses its moments, so the response would be of another state than the ground state's. Either state may be the real one.", "The remaining notes are on the crystal's structure and ground state.", "The magnetic order is undecided, since the lowest states are too close to rank with confidence. Only some starts reach its moments, and DFT often gives such a metal moments that the real one lacks, so this one's may not be real."]}, "run_times": {"this_property": ["PBEsol single point, 3 runs (12 atoms): from 10 s (50 k-points, spin-polarised) to 33 s (484 k-points, spin-polarised) on 4 vCPUs (AMD EPYC), summing to 58 s.", "PBEsol relaxation (12 atoms, 196 k-points, 6 steps): 20 s on 4 vCPUs (AMD EPYC).", "Together these used 5.2 vCPU-minutes."]}}